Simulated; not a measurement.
{"material": "AuSb₂ on SiGe(110)", "family": "metallic compounds on silicon and germanium", "design": {"semiconductor": "SiGe", "face": "(110)", "contact": "AuSb2"}, "name": "AuSb₂ on SiGe(110)", "semiconductor": "SiGe", "semiconductor_face": "(110)", "contact": "AuSb2", "contact_structure": "relaxed from COD 9016730", "contact_space_group": "Pa-3", "spin": "none, so any magnetic order is left out", "terminating_element": null, "segregated_element": null, "method": "Periodic cells of alternating semiconductor and contact, each with two interfaces and its own orientation of the contact, which takes the strain. The learned potential PET-MAD chose each cell's endings and arrangement. Our DFT code then relaxed all but the semiconductor's middle in r²SCAN (PAW, 480 eV). A barrier joins r²SCAN's Fermi level to the bulk's HSE06 band edges through the electrostatic potential in that middle, with spin–orbit coupling in the valence edge. It and the interface energy are means of the cell's two interfaces. The interface energy is against the bulk semiconductor and the strained contact, whose strain energy is the learned potential's, at the chemical potentials given, which are in the middle of any range that is left free, and against the pure element for any added atoms. That with no reservoir has each cell at the potentials that favour it least, of those that the two crystals allow. A relaxation has settled once its forces are under 0.12 eV/Å and the next step promises under 0.03 eV, or once they are under 0.35 eV/Å and two steps have gained under 0.03 eV.", "check_against_measurements": {"summary": "This method failed its comparison with measurements on such contacts. Against published barriers of 12 compound contacts on Si and Ge, half of them sputtered nitrides and most with one reading, it was 0.30 eV off (root mean square). The difference between two contacts was 0.36 eV off, which is worse than the 0.26 eV of predicting none, and had the right sign in only 7 of 18 pairs that differ by 0.2 eV or more. Three of the nitrides, including the worst miss, had an amorphous layer at the interface, which the calculation lacks, but it fails without them too. SiGe and interface energies are unchecked. So these values are this method's, and aren't known to be a real contact's.", "properties": {}}, "notes": ["with one cell, the barrier is that of the arrangement found, and another search could give a different one", "every interface is clean and at 0 K; the search lets the outer 3 to 4 Å of each crystal mix, which for a reactive metal can take up most or all of the contact, as that may be only 11 Å thick", "the search is short and can miss the lowest arrangement, and the barriers have no image lowering or band bending", "the k-mesh is shifted to leave out the zone's centre, so states at a band's very edge aren't sampled; a negative barrier means that the Fermi level lies in the band, and its size is rough", "VASP supplied the band edges' small steps from the k-mesh to the true extrema, and the spin–orbit shift", "SiGe is an ordered crystal, which stands for the alloy with equal parts"], "caution": "Some of these results are doubtful; see the notes after them.", "electron_barrier_eV": 0.84, "hole_barrier_eV": 0.19, "hse06_band_gap_eV": 1.03, "interface_energy_J_per_m2": 0.69, "interface_energy_with_no_reservoir_J_per_m2": 0.71, "values_are": "means over the cells", "cells_without_a_result": 0, "barrier_standard_error_eV": 0.14, "barrier_standard_error_is": "from the 0.14 eV by which such a contact's cells usually scatter", "chemical_potentials_against_the_elements_eV": {"Si": 0.01, "Ge": 0.01, "Au": -0.1, "Sb": -0.04}, "cells": [{"contact_face": "(110)", "contact_strains_percent": [0.8, 0.8], "area_angstrom2": 65.2, "formula": "Au15Ge39Sb27Si36", "electron_barrier_eV": 0.84, "hole_barrier_eV": 0.19, "interface_energy_J_per_m2": 0.69, "rough_electron_barriers_at_the_semiconductors_upper_and_lower_faces_from_the_field_in_its_middle_eV": [0.77, 0.92], "k_mesh": [4, 4, 1], "largest_force_eV_per_angstrom": 0.082, "relaxation_settled": true, "thickest_mixed_layer_angstrom": 0.0, "contact_atoms": 42, "contact_atoms_over_3.6_angstrom_from_the_semiconductors": 30, "structure_from_the_learned_potential": {"lattice_angstrom": [[3.921, 5.545, 0.0], [-7.841, 5.545, 0.0], [3.141, -3.359, 41.479]], "species": ["Sb", "Sb", "Au", "Au", "Sb", "Sb", "Au", "Sb", "Au", "Sb", "Au", "Si", "Ge", "Ge", "Si", "Ge", "Ge", "Ge", "Si", "Si", "Ge", "Si", "Si", "Si", "Si", "Ge", "Ge", "Ge", "Si", "Si", "Si", "Ge", "Ge", "Ge", "Si", "Si", "Si", "Ge", "Ge", "Ge", "Si", "Si", "Si", "Ge", "Ge", "Ge", "Si", "Si", "Si", "Ge", "Ge", "Ge", "Si", "Si", "Si", "Ge", "Ge", "Ge", "Si", "Si", "Si", "Ge", "Ge", "Ge", "Si", "Si", "Si", "Ge", "Ge", "Ge", "Ge", "Si", "Ge", "Ge", "Si", "Si", "Si", "Ge", "Si", "Ge", "Si", "Ge", "Ge", "Ge", "Ge", "Si", "Sb", "Sb", "Au", "Au", "Sb", "Sb", "Sb", "Au", "Au", "Sb", "Sb", "Sb", "Sb", "Sb", "Sb", "Au", "Au", "Sb", "Sb", "Au", "Au", "Sb", "Sb", "Sb", "Sb", "Sb", "Sb", "Au", "Au", "Sb", "Sb"], "cartesian_positions_angstrom": [[-0.779, 0.994, -16.051], [-1.655, 3.722, -16.105], [-3.112, 8.02, -16.001], [0.8, 5.038, -16.018], [-5.678, 4.627, -14.832], [-5.784, 8.179, -14.629], [-3.134, 4.241, -13.967], [-2.256, 6.835, -13.687], [0.293, 0.668, -13.522], [0.507, 6.115, -13.524], [-1.825, 2.407, -12.211], [-5.77, 8.48, -11.97], [-3.887, 9.967, -11.771], [-0.004, 4.112, -11.788], [-2.081, 8.383, -11.629], [-3.862, 3.908, -11.636], [-5.825, 6.987, -9.964], [1.94, 6.949, -9.87], [-3.921, 5.502, -9.826], [0.006, 5.513, -9.812], [-1.979, 6.886, -9.758], [0.024, 0.098, -9.756], [-5.842, 8.33, -7.925], [-1.977, 2.765, -7.886], [-1.969, 8.307, -7.821], [-3.896, 9.742, -7.829], [-3.934, 4.155, -7.832], [0.002, 4.134, -7.853], [-3.928, 5.548, -5.879], [-7.835, 5.565, -5.869], [0.008, 5.529, -5.891], [-1.954, 6.917, -5.87], [-5.871, 6.957, -5.919], [1.956, 6.939, -5.898], [-1.96, 8.317, -3.921], [-5.881, 8.317, -3.921], [-1.96, 2.772, -3.921], [-3.921, 4.158, -3.921], [-3.921, 9.703, -3.921], [0.0, 4.158, -3.921], [-3.921, 5.545, -1.96], [0.0, 0.0, -1.96], [0.0, 5.545, -1.96], [-1.96, 6.931, -1.96], [-5.881, 6.931, -1.96], [1.96, 6.931, -1.96], [-1.96, 8.317, 0.0], [-5.881, 8.317, 0.0], [-1.96, 2.772, 0.0], [-3.921, 4.158, 0.0], [-3.921, 9.703, 0.0], [0.0, 4.158, 0.0], [-3.921, 5.545, 1.96], [-7.841, 5.545, 1.96], [0.0, 5.545, 1.96], [-1.96, 6.931, 1.96], [-5.881, 6.931, 1.96], [1.96, 6.931, 1.96], [-1.96, 8.317, 3.921], [1.96, 2.772, 3.921], [-1.96, 2.772, 3.921], [-3.921, 4.158, 3.921], [-3.921, 9.703, 3.921], [0.0, 4.158, 3.921], [-3.926, 5.57, 5.867], [-7.846, 5.529, 5.893], [0.0, 5.531, 5.894], [-1.958, 6.95, 5.918], [-5.892, 6.938, 5.906], [1.963, 6.909, 5.85], [-3.911, 4.183, 7.805], [-1.974, 2.773, 7.773], [0.008, 4.132, 7.857], [-3.964, 9.72, 7.884], [-1.977, 8.362, 7.894], [-5.868, 8.247, 7.943], [-0.015, 5.627, 9.753], [-2.042, 1.515, 9.795], [3.829, 5.582, 9.859], [-1.978, 7.008, 9.882], [-3.736, 5.35, 9.895], [-5.823, 6.747, 9.9], [-2.689, 3.467, 11.313], [-0.325, 4.249, 11.666], [-3.962, 9.837, 11.883], [-2.168, 8.198, 12.05], [1.691, 2.54, 12.243], [-3.396, 6.27, 13.454], [-4.008, 3.063, 13.42], [-0.021, 0.508, 13.67], [-0.573, 5.843, 13.765], [-1.557, 2.526, 14.725], [2.469, 4.057, 14.983], [-0.09, 4.51, 16.091], [-3.824, 7.449, 15.937], [-6.285, 6.051, 15.958], [-1.426, 8.889, 15.85], [1.53, 6.648, 17.09], [-2.484, 5.338, 17.212], [-4.41, 8.803, 18.304], [0.549, 3.194, 18.397], [0.064, 0.462, 18.346], [-3.914, 3.204, 18.289], [-1.46, 6.696, 19.514], [-5.36, 5.288, 19.543], [-3.903, 7.381, 20.725], [0.011, 4.625, 20.737], [-2.433, 3.2, 20.683], [2.451, 6.031, 20.698], [-2.433, 9.471, 21.874], [1.514, 2.58, 21.942], [-0.496, 6.0, 23.124], [-3.361, 5.953, 23.1], [-3.916, 3.214, 23.073], [0.008, 0.484, 23.038], [2.517, 3.917, 24.281], [-1.472, 2.563, 24.294]]}, "structure_relaxed_in_r2scan": {"lattice_angstrom": [[3.921, 5.545, 0.0], [-7.841, 5.545, 0.0], [3.098, -3.365, 41.482]], "species": ["Sb", "Sb", "Au", "Au", "Sb", "Sb", "Au", "Sb", "Au", "Sb", "Au", "Si", "Ge", "Ge", "Si", "Ge", "Ge", "Ge", "Si", "Si", "Ge", "Si", "Si", "Si", "Si", "Ge", "Ge", "Ge", "Si", "Si", "Si", "Ge", "Ge", "Ge", "Si", "Si", "Si", "Ge", "Ge", "Ge", "Si", "Si", "Si", "Ge", "Ge", "Ge", "Si", "Si", "Si", "Ge", "Ge", "Ge", "Si", "Si", "Si", "Ge", "Ge", "Ge", "Si", "Si", "Si", "Ge", "Ge", "Ge", "Si", "Si", "Si", "Ge", "Ge", "Ge", "Ge", "Si", "Ge", "Ge", "Si", "Si", "Si", "Ge", "Si", "Ge", "Si", "Ge", "Ge", "Ge", "Ge", "Si", "Sb", "Sb", "Au", "Au", "Sb", "Sb", "Sb", "Au", "Au", "Sb", "Sb", "Sb", "Sb", "Sb", "Sb", "Au", "Au", "Sb", "Sb", "Au", "Au", "Sb", "Sb", "Sb", "Sb", "Sb", "Sb", "Au", "Au", "Sb", "Sb"], "cartesian_positions_angstrom": [[-0.724, 1.014, -16.048], [-1.627, 3.715, -16.093], [-3.055, 8.012, -16.014], [0.859, 5.011, -15.982], [-5.665, 4.606, -14.806], [-5.827, 8.173, -14.599], [-3.111, 4.206, -13.952], [-2.286, 6.838, -13.662], [0.25, 0.634, -13.52], [0.489, 6.118, -13.498], [-1.83, 2.406, -12.18], [-5.804, 8.492, -11.92], [-3.899, 9.952, -11.761], [-0.027, 4.141, -11.77], [-2.063, 8.394, -11.612], [-3.85, 3.904, -11.598], [-5.847, 6.974, -9.94], [1.92, 6.939, -9.843], [-3.921, 5.504, -9.801], [-0.02, 5.523, -9.788], [-1.991, 6.898, -9.741], [0.003, 0.089, -9.744], [-5.852, 8.336, -7.914], [-1.987, 2.766, -7.874], [-1.973, 8.31, -7.809], [-3.9, 9.737, -7.824], [-3.938, 4.155, -7.818], [-0.01, 4.133, -7.848], [-3.933, 5.549, -5.872], [-7.84, 5.561, -5.87], [0.002, 5.528, -5.887], [-1.96, 6.917, -5.866], [-5.877, 6.955, -5.914], [1.952, 6.936, -5.896], [-1.96, 8.317, -3.921], [-5.881, 8.317, -3.921], [-1.96, 2.772, -3.921], [-3.921, 4.158, -3.921], [-3.921, 9.703, -3.921], [0.0, 4.158, -3.921], [-3.921, 5.545, -1.96], [0.0, 0.0, -1.96], [0.0, 5.545, -1.96], [-1.96, 6.931, -1.96], [-5.881, 6.931, -1.96], [1.96, 6.931, -1.96], [-1.96, 8.317, 0.0], [-5.881, 8.317, 0.0], [-1.96, 2.772, 0.0], [-3.921, 4.158, 0.0], [-3.921, 9.703, 0.0], [0.0, 4.158, 0.0], [-3.921, 5.545, 1.96], [-7.841, 5.545, 1.96], [0.0, 5.545, 1.96], [-1.96, 6.931, 1.96], [-5.881, 6.931, 1.96], [1.96, 6.931, 1.96], [-1.96, 8.317, 3.921], [1.96, 2.772, 3.921], [-1.96, 2.772, 3.921], [-3.921, 4.158, 3.921], [-3.921, 9.703, 3.921], [0.0, 4.158, 3.921], [-3.921, 5.569, 5.862], [-7.849, 5.53, 5.886], [0.006, 5.528, 5.89], [-1.954, 6.951, 5.915], [-5.89, 6.933, 5.898], [1.963, 6.91, 5.847], [-3.902, 4.179, 7.792], [-1.969, 2.761, 7.774], [0.009, 4.127, 7.853], [-3.962, 9.718, 7.869], [-1.97, 8.368, 7.886], [-5.863, 8.246, 7.925], [-0.018, 5.616, 9.742], [-2.043, 1.502, 9.796], [3.84, 5.572, 9.841], [-1.954, 7.027, 9.878], [-3.713, 5.36, 9.874], [-5.809, 6.721, 9.87], [-2.722, 3.453, 11.278], [-0.373, 4.24, 11.646], [-3.959, 9.828, 11.871], [-2.146, 8.202, 12.05], [1.649, 2.535, 12.212], [-3.351, 6.301, 13.487], [-4.032, 3.133, 13.414], [-0.085, 0.488, 13.659], [-0.5, 5.852, 13.742], [-1.582, 2.542, 14.711], [2.409, 3.945, 14.814], [-0.055, 4.506, 16.083], [-3.854, 7.456, 15.95], [-6.315, 6.029, 15.941], [-1.446, 8.895, 15.868], [1.5, 6.712, 17.086], [-2.481, 5.323, 17.21], [-4.389, 8.808, 18.318], [0.588, 3.199, 18.396], [0.043, 0.483, 18.337], [-3.937, 3.192, 18.312], [-1.468, 6.657, 19.51], [-5.36, 5.298, 19.538], [-3.904, 7.383, 20.731], [0.043, 4.616, 20.753], [-2.44, 3.218, 20.701], [2.458, 6.072, 20.709], [-2.426, 9.479, 21.835], [1.55, 2.608, 21.994], [-0.507, 5.977, 23.128], [-3.346, 5.951, 23.116], [-3.911, 3.201, 23.084], [0.029, 0.484, 23.03], [2.554, 3.914, 24.33], [-1.5, 2.524, 24.332]]}}], "notes_on_the_results": {"notes": ["at hole barriers under 0.13 eV the Fermi level is inside r²SCAN's own valence band, whose holes may hold the barrier up"]}, "run_times": ["structure search with the learned potential PET-MAD (117 atoms): 555 s on 16 vCPUs (AMD EPYC).", "r²SCAN relaxation in our DFT code (117 atoms): 116 s on 16 vCPUs (AMD EPYC).", "r²SCAN single point in our DFT code (117 atoms): 531 s on 16 vCPUs (AMD EPYC)."]}